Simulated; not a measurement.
{"material": "amorphous B₄₉Ge₃₉Si₁₂ oxide", "family": "silicate glasses and oxynitrides", "design": {"base": "B", "second": "Ge", "second_percent": 39, "third": "Si", "third_percent": 12, "fourth": null, "fourth_percent": 0, "nitrogen": 0}, "nominal_atomic_percent": {"B": 17.79, "Ge": 14.16, "O": 63.7, "Si": 4.36}, "method": "One cell of this glass, which learned potentials quenched from the melt and DFT then relaxed. One cell's values scatter about the glass's. Springs kept the hot anions from pairing. So fast a quench leaves more disorder than a real glass has, and the composition may really crystallise or unmix. VASP then calculated the cells in r²SCAN+rVV10 at one k-point, without spin. A cell counts as relaxed if no force is over 0.15 eV/Å. A learned potential proposes how the ions follow a strain or a field, and directions in which it slides are pinned. That can leave one cell's modulus a fifth too high. The moduli are Voigt's averages, an upper bound. Neighbours are counted within 1.32 times the cation's usual distance to its three nearest anions, and their means are over the cations. The mean bond length averages each kind of bond's median. The formation energy is from the elements' crystals and molecules, whose runs had their own cutoff and k-meshes, with no correction. The electrons' responses are plain r²SCAN's. The spectrum is of independent electrons on a finer mesh, with the empty bands raised by HSE06's shift. Tauc's line is fitted where α is 30,000 to 200,000 per cm, and no gap is given where it ends well below the cells' lowest transitions. The index is at 633 nm, from ε∞ in a finite field, with that spectrum's dispersion.", "check_against_measurements": {"summary": "Against measurements on dense films and bulk glasses of oxides and oxynitrides, this method's mean error, and its root-mean-square error in a change, were: density 1% low and 5% (45 cases); Young's modulus 18% low and 21% (29 cases); index 1% high and 3% (34 cases); dielectric constant κ 3% low and 37% (76 cases); Tauc gap 13% low and 23% (31 cases, and 1 with no value). Over amorphous materials of all sorts, they were 1% high and 2% for 50 bond lengths, and 1% high and 13% for 53 coordination numbers. No formation energy or thermal conductivity was compared.", "properties": {"density": {"bar": "met", "least_change_taken_as_resolved": "12%"}, "Young's modulus": {"bar": "missed, with an error in a change of 21% (23% among films), against a bar of 11% and 64% for predicting no change", "least_change_taken_as_resolved": "26%"}, "refractive index": {"bar": "missed, with an error in a change of 4.1% among films, against a bar of 3.5% and 19% for predicting no change", "least_change_taken_as_resolved": "7%"}, "dielectric constant κ": {"bar": "missed, with an error in a change of 37% (45% among films), against a bar of 15% and 90% for predicting no change", "least_change_taken_as_resolved": "57%"}, "Tauc gap": {"bar": "missed, with an error in a change of 23%, against a bar of 9% and 39% for predicting no change", "least_change_taken_as_resolved": "26%"}, "mean bond length": {"bar": "missed, with an error in a change of 2.7% among films, against a bar of 2% and 22% for predicting no change", "least_change_taken_as_resolved": "4%"}, "mean coordination number": {"bar": "missed, with an error in a change of 13% (15% among films), against a bar of 10% and 69% for predicting no change", "least_change_taken_as_resolved": "17%"}}}, "atoms_in_the_cell": {"B": 18, "Ge": 14, "O": 65, "Si": 5}, "density_g_per_cm3": 3.042, "youngs_modulus_gpa": 48.862, "mean_coordination": 3.514, "mean_bond_length_angstrom": 1.571, "formation_energy_ev_per_atom": -2.241, "static_dielectric_constant": 4.911, "refractive_index": 1.597, "tauc_gap_ev": 5.762, "bulk_modulus_gpa": 28.984, "shear_modulus_gpa": 20.041, "electronic_dielectric_constant": 2.512, "hse06_gap_between_levels_at_gamma_ev": 4.347, "failures": [], "structure_from_the_learned_potential": {"cubic_cell_side_angstrom": 10.988, "positions_angstrom": {"B": [[8.237, 1.417, 5.612], [1.99, 7.523, 7.914], [4.377, 6.008, 3.704], [2.59, 3.062, 7.791], [9.104, 2.798, 3.672], [0.995, 2.66, 9.699], [4.795, 0.405, 9.05], [0.464, 8.612, 5.06], [5.692, 8.42, 0.506], [0.616, 0.344, 8.582], [0.457, 4.369, 0.618], [7.07, 9.208, 7.116], [4.211, 6.798, 10.446], [0.635, 6.29, 6.217], [8.813, 0.869, 10.236], [9.025, 1.946, 7.957], [7.075, 10.496, 9.272], [6.444, 3.637, 10.876]], "Ge": [[9.902, 9.541, 7.23], [3.036, 4.38, 1.752], [9.225, 6.889, 8.876], [4.867, 4.732, 8.555], [7.668, 7.643, 2.324], [1.502, 10.522, 3.234], [9.907, 4.41, 7.239], [10.156, 6.857, 0.773], [7.309, 4.445, 2.416], [6.155, 7.798, 4.944], [4.298, 2.109, 0.014], [2.905, 1.286, 5.504], [7.193, 10.712, 3.397], [4.664, 3.337, 3.996]], "O": [[1.748, 0.972, 4.229], [1.515, 6.425, 7.249], [8.24, 10.634, 9.951], [4.518, 4.989, 4.609], [4.279, 10.312, 8.428], [10.33, 10.981, 8.147], [0.711, 1.341, 9.495], [3.558, 3.705, 0.207], [4.034, 1.512, 9.358], [5.954, 2.473, 0.425], [3.99, 5.99, 9.371], [10.064, 5.368, 8.707], [9.749, 1.914, 2.877], [8.757, 1.878, 9.307], [8.821, 4.054, 3.17], [7.647, 0.382, 4.967], [10.105, 2.731, 7.567], [8.992, 7.306, 10.534], [1.047, 8.971, 3.904], [4.719, 7.3, 4.085], [3.135, 7.158, 0.216], [5.713, 5.38, 7.199], [7.709, 6.829, 8.03], [7.209, 6.501, 5.418], [0.62, 7.787, 0.672], [1.627, 7.715, 9.207], [3.805, 3.671, 7.674], [2.792, 8.417, 7.259], [8.307, 9.338, 6.548], [5.986, 8.836, 6.333], [3.547, 0.848, 0.902], [3.884, 5.788, 2.429], [1.665, 10.59, 8.173], [8.219, 4.534, 6.785], [6.214, 3.323, 3.2], [8.791, 2.495, 4.97], [2.334, 9.645, 10.943], [6.865, 9.452, 8.433], [4.827, 9.46, 0.577], [0.348, 7.28, 5.334], [6.928, 8.564, 1.073], [4.439, 2.082, 5.16], [10.971, 9.614, 5.863], [7.308, 4.372, 0.656], [0.58, 3.233, 10.871], [0.303, 10.966, 2.033], [10.318, 5.137, 0.531], [5.448, 7.266, 10.782], [6.091, 4.06, 9.617], [10.98, 5.078, 6.041], [2.146, 2.186, 6.82], [9.447, 1.051, 0.434], [3.282, 10.667, 6.055], [8.704, 10.51, 2.504], [6.086, 0.424, 9.485], [6.867, 6.126, 2.683], [8.218, 1.364, 7.003], [9.375, 7.373, 2.256], [7.192, 8.688, 3.745], [1.769, 3.391, 8.84], [1.376, 4.801, 1.552], [3.321, 3.092, 2.893], [2.967, 9.947, 2.495], [10.231, 8.118, 8.153], [5.706, 0.123, 2.825]], "Si": [[9.797, 0.593, 1.946], [2.997, 10.007, 7.495], [1.901, 8.099, 10.74], [3.469, 10.225, 0.995], [7.224, 5.789, 6.873]]}}, "structure_relaxed_by_dft": {"cubic_cell_side_angstrom": 10.93, "positions_angstrom": {"B": [[8.145, 1.438, 5.605], [1.994, 7.418, 7.902], [4.36, 5.964, 3.702], [2.564, 3.041, 7.721], [9.08, 2.79, 3.675], [0.993, 2.634, 9.643], [4.774, 0.458, 8.967], [0.427, 8.558, 5.024], [5.688, 8.399, 0.462], [0.608, 0.325, 8.522], [0.435, 4.335, 0.626], [6.989, 9.146, 7.139], [4.213, 6.764, 10.373], [0.631, 6.225, 6.178], [8.764, 0.896, 10.24], [8.979, 1.923, 7.945], [7.039, 10.469, 9.255], [6.432, 3.635, 10.787]], "Ge": [[9.814, 9.523, 7.155], [3.017, 4.37, 1.746], [9.21, 6.876, 8.83], [4.838, 4.708, 8.472], [7.615, 7.628, 2.342], [1.524, 10.403, 3.2], [9.874, 4.366, 7.204], [10.11, 6.823, 0.805], [7.292, 4.431, 2.39], [6.103, 7.758, 4.958], [4.283, 2.13, 10.928], [2.899, 1.241, 5.459], [7.089, 10.689, 3.374], [4.67, 3.276, 3.955]], "O": [[1.747, 0.927, 4.178], [1.543, 6.341, 7.184], [8.184, 10.601, 9.971], [4.526, 4.926, 4.584], [4.249, 10.286, 8.392], [10.245, 0.037, 8.078], [0.754, 1.304, 9.446], [3.566, 3.738, 0.189], [4.007, 1.565, 9.27], [5.946, 2.47, 0.411], [3.969, 5.973, 9.289], [10.061, 5.359, 8.65], [9.752, 1.878, 2.936], [8.708, 1.894, 9.298], [8.816, 4.035, 3.123], [7.521, 0.428, 4.95], [10.072, 2.692, 7.547], [8.977, 7.31, 10.489], [1.117, 8.855, 3.904], [4.665, 7.258, 4.112], [3.145, 7.119, 0.221], [5.679, 5.386, 7.126], [7.683, 6.805, 7.996], [7.221, 6.491, 5.383], [0.637, 7.742, 0.729], [1.568, 7.589, 9.183], [3.774, 3.661, 7.58], [2.833, 8.316, 7.295], [8.201, 9.32, 6.524], [5.897, 8.753, 6.375], [3.504, 0.863, 0.854], [3.869, 5.768, 2.421], [1.608, 10.458, 8.087], [8.181, 4.497, 6.768], [6.226, 3.272, 3.163], [8.719, 2.512, 4.968], [2.319, 9.591, 10.841], [6.827, 9.383, 8.465], [4.829, 9.451, 0.468], [0.263, 7.247, 5.366], [6.897, 8.561, 1.085], [4.443, 2.025, 5.131], [10.82, 9.603, 5.737], [7.283, 4.389, 0.626], [0.579, 3.209, 10.812], [0.293, 10.834, 2.029], [10.231, 5.101, 0.54], [5.455, 7.229, 10.704], [6.075, 4.035, 9.517], [0.009, 5.0, 5.982], [2.123, 2.145, 6.764], [9.407, 1.091, 0.485], [3.265, 10.555, 6.007], [8.625, 10.461, 2.515], [6.075, 0.501, 9.374], [6.81, 6.104, 2.673], [8.143, 1.368, 6.997], [9.322, 7.333, 2.291], [7.113, 8.674, 3.752], [1.74, 3.381, 8.768], [1.347, 4.773, 1.566], [3.317, 3.049, 2.853], [2.988, 9.853, 2.44], [10.194, 8.115, 8.086], [5.615, 0.171, 2.768]], "Si": [[9.753, 0.578, 1.979], [2.986, 9.916, 7.461], [1.89, 8.036, 10.693], [3.467, 10.18, 0.94], [7.203, 5.766, 6.836]]}}, "run_times": ["melt and quench on the learned potential PET-MAD-S 1.6 (with VASP's single points, to correct its pressure), 6 runs (99 to 102 atoms): 7,743 to 10,690 s each on 4 vCPUs (AMD EPYC).", "r²SCAN+rVV10 relaxation in VASP, 6 runs (99 to 102 atoms): 520 to 2,666 s each on 16 vCPUs (AMD EPYC, Intel Xeon).", "r²SCAN response to a field in VASP, 4 runs (99 to 102 atoms): 1,178 to 3,291 s each on 16 vCPUs (AMD EPYC, Intel Xeon).", "r²SCAN response to a field in VASP (again, by damped steps, as the Born charges had missed their sum rule) (99 atoms): 3,866 s on 16 vCPUs (AMD EPYC).", "r²SCAN+rVV10 force constants in VASP, 4 runs (99 to 102 atoms): 1,323 to 1,809 s each on 16 vCPUs (AMD EPYC).", "r²SCAN+rVV10 elastic constants in VASP, 6 runs (99 to 102 atoms): 1,653 to 2,664 s each on 16 vCPUs (AMD EPYC, Intel Xeon).", "HSE06 levels in VASP, 4 runs (99 to 102 atoms): 159 to 338 s each on 16 vCPUs (AMD EPYC, Intel Xeon).", "r²SCAN optical spectrum in VASP, 4 runs (99 to 102 atoms): 500 to 818 s each on 16 vCPUs (AMD EPYC, Intel Xeon)."]}